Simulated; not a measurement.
{"formula": "Sr3Au2Ga9", "space_group": "Immm", "property": "relaxed structure and formation energy", "method": {"name": "r²SCAN", "program": "dft", "known_error": "On alloys and other crystals with few anions or none in our tests, it missed measured formation enthalpies by 0.05 eV per atom and volumes by 1.5% on average. Its competing phases and elements may have used any of our builds. Put on one zero, their energies agreed within 0.13 meV per atom in nine of ten, but about one magnetic run in fifty ended in another state."}, "notes": ["A learned potential took the relaxation's first steps, and DFT finished it. No distortion of lower symmetry was looked for, except any that an order of spins or orbitals brings, so the crystal may be unstable against one.", "The values with spin–orbit coupling rest on a further run, with no atom moved. All the others leave it out.", "The hull is built from a list of measured and predicted phases of these elements, in the same method. Most of those were relaxed by a learned potential and then loosely by DFT, which in a few left the potential's cell as it was.", "In our tests the cohesive energies of 22 transition metals missed by 0.4 eV per atom on average, and a compound carries its elements' errors in proportion.", "The states at the Fermi level are averaged over about 0.1 eV.", "A label such as Sr1 counts that element's sites, in the structure's order.", "The formation energy is relative to fcc Sr (ferromagnetic in r²SCAN, unlike the real metal; the moments lower that metal by about 8 meV per Sr atom), fcc Au and α-Ga.", "Our list of phases has no other structure of this formula, so none was compared."], "values": {"formation_energy_eV_per_atom": -0.481, "energy_above_hull_meV_per_atom": 92, "cohesive_energy_eV_per_atom": 3.18, "band_gap_eV": 0.0, "states_at_fermi_level_per_eV_per_atom": 0.3, "unenhanced_sommerfeld_coefficient_mJ_per_K2_per_mol_of_atoms": 0.71, "density_g_per_cm3": 7.33, "volume_Å3_per_atom": 20.78, "magnetic_order": "none", "formation_energy_with_spin_orbit_eV_per_atom": -0.485, "band_gap_with_spin_orbit_eV": 0.0, "states_at_fermi_level_with_spin_orbit_per_eV_per_atom": 0.3, "dimensions_of_bonding": 3, "is_polar": false, "nearest_neighbours_Å": {"Ga–Ga": 2.62, "Au–Ga": 2.64, "Sr–Ga": 3.22}, "neighbours": {"Sr1": "12 Ga (4 at 3.31 and 8 at 3.37 Å) and 4 Au at 3.58 Å", "Sr2": "12 Ga (8 at 3.22, 2 at 3.30 and 2 at 3.57 Å) and 2 Au at 3.29 Å", "Au": "8 Ga (2 at 2.64, 4 at 2.88 and 2 at 3.13 Å) and 4 Sr (2 at 3.29 and 2 at 3.58 Å)", "Ga1": "4 Ga at 2.91 Å, 4 Au at 3.13 Å and 4 Sr at 3.30 Å [cuboctahedron]", "Ga2": "4 Ga (2 at 2.67, 1 at 2.70 and 1 at 2.91 Å), 2 Au at 2.88 Å and 4 Sr (2 at 3.22, 1 at 3.31 and 1 at 3.57 Å)", "Ga3": "4 Ga (1 at 2.62, 2 at 2.67 and 1 at 2.70 Å), 1 Au at 2.64 Å and 4 Sr (2 at 3.22 and 2 at 3.37 Å)"}, "lowest_mixture_of_other_formulas": [{"formula": "SrAuGa3", "space_group": "Cmcm", "share_of_atoms": 0.714, "formation_energy_eV_per_atom": -0.593, "structure_is_by_analogy": true}, {"formula": "SrGa4", "space_group": "I4/mmm", "share_of_atoms": 0.179, "formation_energy_eV_per_atom": -0.479, "structure_is_from": "the Materials Project"}, {"formula": "SrGa2", "space_group": "P6/mmm", "share_of_atoms": 0.107, "formation_energy_eV_per_atom": -0.602, "structure_is_from": "the Materials Project"}], "energy_above_that_mixture_meV_per_atom": 92}, "structure": {"cell": {"a": 4.433, "b": 10.042, "c": 13.071}, "sites": [["Sr", "2a", 0, 0, 0], ["Sr", "4i", 0, 0, 0.3135], ["Au", "4h", 0, 0.2203, 0.5], ["Ga", "2d", 0.5, 0, 0.5], ["Ga", "8l", 0, 0.2749, 0.1402], ["Ga", "8l", 0, 0.3693, 0.3339]], "relaxed_in": "r²SCAN", "before_relaxation": {"source": "a calculated one from the Alexandria database", "space_group": "Immm", "cell": {"a": 4.516, "b": 10.04, "c": 13.25}, "sites": [["Sr", "2a", 0, 0, 0], ["Sr", "4i", 0, 0, 0.3101], ["Au", "4h", 0, 0.2124, 0.5], ["Ga", "2d", 0.5, 0, 0.5], ["Ga", "8l", 0, 0.2754, 0.1422], ["Ga", "8l", 0, 0.3683, 0.3358]]}}, "notes_on_the_results": {"notes": ["No moments survive from a start with parallel spins."]}, "run_times": {"relaxation_and_ground_state": ["The learned potential PET-MAD, first guess at the structure, which DFT may not use (14 atoms): 11 s on 4 vCPUs (AMD EPYC).", "r²SCAN single point, 2 runs (14 atoms): 8 s (45 k-points, spin-polarised) and 22 s (135 k-points, light settings) on 4 vCPUs.", "r²SCAN single point, 2 runs (14 atoms): 9 s (135 k-points, spin-polarised, light settings) and 13 s (324 k-points) on 16 vCPUs (Intel Xeon).", "r²SCAN relaxation, 2 runs (14 atoms): 18 s (135 k-points, 7 steps) and 28 s (324 k-points, 6 steps) on 16 vCPUs (Intel Xeon).", "r²SCAN single point with band energies (14 atoms, 160 k-points, bands at 148 k-points): 34 s on 16 vCPUs (Intel Xeon).", "r²SCAN single point with density of states (14 atoms, 81 k-points, 648-point k-mesh for the density of states): 26 s on 16 vCPUs (Intel Xeon).", "r²SCAN+SOC single point with density of states (14 atoms, 81 k-points, 648-point k-mesh for the density of states): 57 s on 16 vCPUs (Intel Xeon).", "Together these used 52 vCPU-minutes."]}}